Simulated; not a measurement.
{"formula": "KSr2AtO6", "space_group": "R-3", "property": "spin–orbit splittings at the band edges", "method": {"name": "r²SCAN with spin–orbit coupling", "program": "dft", "known_error": "In our tests on 11 semiconductors with no atom heavier than tellurium, r²SCAN's split-off energies were typically 5% under the measured ones (in Carrier and Wei, arXiv:cond-mat/0403409), while its gaps are usually too narrow, and its spin splittings have had only one test against measurement (Sakano et al., arXiv:1205.3005)."}, "notes": ["The bands, and so the gap, were made self-consistent with spin–orbit coupling, with no atom moved.", "The crystal has an inversion, which with time reversal keeps every level twofold, so no band's spins are split.", "Coordinates of k are in the reciprocal axes of the conventional cell.", "The remaining notes are on the crystal's structure and ground state.", "Nearly all the compounds of At from which the hull is built are copies of like elements' compounds, so a missing competing phase is likelier than usual.", "Spin–orbit coupling, left out unless a result names it, is strong in At. In our r²SCAN tests it raised four astatides' formation energies by 0.2 eV per At atom, lowered KAtF₄'s by as much, and narrowed the astatides' gaps by up to 0.9 eV.", "The gap in r²SCAN is typically 20 to 30% too narrow, by our tests."], "structure": {"cell": {"a": 6.274, "c": 14.592}, "sites": [["K", "3a", 0, 0, 0], ["Sr", "6c", 0, 0, 0.2679], ["At", "3b", 0, 0, 0.5], ["O", "18f", 0.0226, 0.2668, 0.5807]], "relaxed_in": "r²SCAN", "starting_structure": "a guess, made by putting other elements into another crystal's structure, with its cell estimated from like compounds, by learned potentials and a fit to DFT's volumes"}, "values": {"r²SCAN_gap_without_the_coupling_eV": 1.97, "r²SCAN_gap_with_the_coupling_eV": 2.01, "valence_top_at": "zone-boundary point k = (0.5, 0, 0.5)", "conduction_bottom_at": "Γ", "valence_spin_splitting_meV": 0, "valence_spin_splitting_coefficient_α_eV_Å": 0, "conduction_spin_splitting_meV": 0, "conduction_spin_splitting_coefficient_α_eV_Å": 0}, "ground_state": {"method": "r²SCAN", "program": "dft", "energy_above_hull_meV_per_atom": 0, "magnetic_order": "none"}, "notes_on_the_results": {"notes": ["Without the coupling, neither edge is a threefold level that lies clear of the other bands, so no split-off energy is given."]}, "run_times": {"this_property": ["r²SCAN+SOC single point with band energies (10 atoms, 4×4×4 k-mesh, with a search for the band edges over many further k-points): 59 s on 16 vCPUs (Intel Xeon)."]}}